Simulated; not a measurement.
{"formula": "C4H9ClO2S", "space_group": "P2_1/c", "property": "band gap", "method": {"name": "HSE06, without phonons or spin–orbit coupling, but for the values that name the coupling", "program": "dft", "known_error": "In our tests on crystals of molecules or rare-gas atoms, HSE06's gap was 2 to 4.6 eV narrower than our G₀W₀'s and 3.8 narrower than one measured band gap, though 0.3 above one edge of absorption."}, "notes": ["HSE06's band edges were sought on its k-mesh, at points where the ground state's bands lie at or near their edges, and where its own levels pointed to a narrower gap. So a place that symmetry doesn't fix is usually taken from those bands, and is only rough.", "Coordinates of k are in the reciprocal axes of the conventional cell."], "values": {"band_gap_eV": 6.09, "gap_type": "indirect, but nearly direct", "valence_top_at": "near k = (0.24, 0.24, −0.24)", "conduction_bottom_at": "zone-boundary point k = (0.5, 0, 0)", "least_direct_gap_eV": 6.1, "least_direct_gap_at": "zone-boundary point k = (0.5, 0, 0)", "band_gap_with_spin_orbit_eV": 6.09}, "structure": {"cell": {"a": 6.951, "b": 7.272, "c": 14.291, "beta": 110.34}, "sites": [["C", "4e", 0.2219, 0.2372, 0.2576], ["C", "4e", 0.2126, 0.2189, 0.5611], ["C", "4e", 0.2289, 0.5824, 0.1772], ["C", "4e", 0.2771, 0.0882, 0.0481], ["H", "4e", 0.0568, 0.2393, 0.7255], ["H", "4e", 0.047, 0.2102, 0.5458], ["H", "4e", 0.0627, 0.5657, 0.1464], ["H", "4e", 0.2333, 0.5987, 0.4473], ["H", "4e", 0.2603, 0.0924, 0.256], ["H", "4e", 0.2871, 0.2098, 0.8334], ["H", "4e", 0.2554, 0.1233, 0.5122], ["H", "4e", 0.2785, 0.6387, 0.2526], ["H", "4e", 0.2853, 0.6668, 0.129], ["O", "4e", 0.1887, 0.0324, 0.9553], ["O", "4e", 0.3937, 0.5029, 0.6154], ["S", "4e", 0.3456, 0.1396, 0.6859], ["Cl", "4e", 0.2805, 0.6534, 0.919]], "relaxed_in": "r²SCAN+rVV10", "starting_structure": "a measured one from the Crystallography Open Database"}, "ground_state": {"method": "r²SCAN+rVV10", "program": "dft", "energy_above_hull_meV_per_atom": 104, "band_gap_eV": 5.03, "magnetic_order": "none"}, "notes_on_the_results": {"notes": ["Spin–orbit coupling doesn't change the gap in r²SCAN on this structure, and so is taken not to change HSE06's."]}, "run_times": {"this_property": ["HSE06 single point with band energies (68 atoms, 12 k-points, bands at 8 k-points): 61 s on 32 vCPUs (Intel Xeon).", "r²SCAN single point, 2 runs (68 atoms): 9 s (18 k-points) and 19 s (75 k-points) on 16 vCPUs (Intel Xeon).", "r²SCAN single point with band energies, 2 runs (68 atoms, 18 k-points): 15 s (bands at 68 k-points) and 29 s (bands at 50 k-points) on 16 vCPUs.", "r²SCAN+SOC single point with band energies (68 atoms, 18 k-points, with a search for the band edges over many further k-points): 31 s on 16 vCPUs (Intel Xeon).", "Together these used 60 vCPU-minutes.", "Of these, the runs added for a study of the band edges with spin–orbit coupling (methods run: r²SCAN, r²SCAN+SOC) used 27 vCPU-minutes.", "A calculation may also rest on runs that weren't added for it."]}}